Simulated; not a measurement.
{"formula": "Na8Bi2Te", "space_group": "Immm", "property": "spin–orbit splittings at the band edges", "method": {"name": "r²SCAN with spin–orbit coupling", "program": "dft", "known_error": "In our tests on 11 semiconductors with no atom heavier than tellurium, r²SCAN's split-off energies were typically 5% under the measured ones (in Carrier and Wei, arXiv:cond-mat/0403409), while its gaps are usually too narrow, and its spin splittings have had only one test against measurement (Sakano et al., arXiv:1205.3005)."}, "notes": ["The bands, and so the gap, were made self-consistent with spin–orbit coupling, with no atom moved.", "The crystal has an inversion, which with time reversal keeps every level twofold, so no band's spins are split.", "The remaining notes are on the crystal's structure and ground state.", "The ground state's two gaps alone don't show whether spin–orbit coupling has inverted the bands.", "Without spin–orbit coupling, the gap in r²SCAN+rVV10 of a compound of Pb, Bi or Po can be far wider than the real one, as it is in PbTe and Bi₂Te₃.", "With spin–orbit coupling a gap in r²SCAN+rVV10 is usually too narrow, unless the bands are inverted, so it needn't be nearer the real one than the gap without."], "caution": "Some of these results are doubtful; see the notes after them.", "structure": {"cell": {"a": 5.331, "b": 7.349, "c": 16.029}, "sites": [["Na", "4g", 0, 0.276, 0], ["Na", "4i", 0, 0, 0.1848], ["Na", "8l", 0, 0.2354, 0.3488], ["Bi", "4j", 0.5, 0, 0.3222], ["Te", "2b", 0, 0.5, 0.5]], "relaxed_in": "r²SCAN+rVV10", "starting_structure": "a calculated one from the Alexandria database"}, "values": {"r²SCAN_gap_without_the_coupling_eV": 0.46, "r²SCAN_gap_with_the_coupling_eV": 0.16, "valence_top_at": "Γ", "conduction_bottom_at": "Γ", "valence_spin_splitting_meV": 0, "valence_spin_splitting_coefficient_α_eV_Å": 0, "conduction_spin_splitting_meV": 0, "conduction_spin_splitting_coefficient_α_eV_Å": 0}, "ground_state": {"method": "r²SCAN+rVV10", "program": "dft", "energy_above_hull_meV_per_atom": 17, "magnetic_order": "none"}, "notes_on_the_results": {"notes": ["In so narrow a gap the coupling may have inverted the bands, which this calculation doesn't check.", "Without the coupling, neither edge is a threefold level that lies clear of the other bands, so no split-off energy is given."]}, "run_times": {"this_property": ["r²SCAN single point, 2 runs (11 atoms): 7 s (36 k-points) and 9 s (135 k-points) on 4 vCPUs (AMD EPYC).", "r²SCAN single point with band energies (11 atoms, 72 k-points, bands at 78 k-points): 10 s on 16 vCPUs (Intel Xeon).", "r²SCAN single point with band energies (11 atoms, 72 k-points, bands at 8 k-points): 9 s on 4 vCPUs (AMD EPYC).", "r²SCAN+SOC single point with band energies (11 atoms, 48 k-points, with a search for the band edges over many further k-points): 15 s on 16 vCPUs (AMD EPYC).", "Together these used 8.3 vCPU-minutes."]}}